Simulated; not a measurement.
{"material": "amorphous SiO₂/largely crystalline HfO₂ with an oxide layer of 50% Ge and 50% Tl", "family": "dipole layers between amorphous silica and largely crystalline hafnia", "design": {"dopant": "Tl", "codopant": "Ge", "share": 50}, "added_cations_1e14_per_cm2": {"Ge": 3.63, "Tl": 3.63}, "method": "Learned potentials made this structure. NEP89 quenched the two films, and PET-MAD relaxed them, and then, with every mass set to 25 u, melted the middle of the stack at 5000 K, held it at 3200 K for 4.5 ps, cooled it to 1400 K in 9 ps and then to 100 K, and relaxed it. r²SCAN in our DFT code at 500 eV (PAW, Γ point, dipole correction) then relaxed it for up to 12 steps, towards 0.12 eV/Å. Atoms tagged 0 stayed where the potentials put them, and those tagged 2 moved as one body. The undoped stacks' and crystalline oxides' values were calculated beforehand in our DFT code, with the same PAW files. A threshold shift is the vacuum step of a blank, which is the same stack with a layer of HfO₂, less this stack's.", "check_against_measurements": {"summary": "This method missed its check against measured shifts twice. At first, against the stack with no layer, only three of La, Al, Y, Mg and Sc had the right sign, where four were asked. The blank was brought in after that, and Ti, Ta, Sr and three lanthanides were tried, the last with Y standing in for them in the melt. Differences between layers were then 0.32 V off (root mean square), where 0.25 was allowed and predicting no change gives 0.44. Against the blank, ten of the 11 shifts were too negative, and two of the three measured as positive weren't reproduced. The most negative shift was about twice the largest reported for it, and for the four new elements with negative measured shifts, differences were no better than predicting none. So the check supports a large change's direction, and not its size. Most measured doses are unknown, and two values are inferred from abstracts. The other elements, and the gap, thickness and energy, are unchecked.", "properties": {"threshold shift": {"bar": "missed, with differences between layers 0.32 V off, where 0.25 was allowed and predicting no change gives 0.44, and two of three measured positive shifts not reproduced", "least_change_taken_as_resolved": "0.75 V"}}}, "limits": "There is no silicon channel, gate metal or fixed charge, and the layer was put at the interface by hand. The potentials have no explicit long-range electrostatics. PET-MAD's energies favour large dipoles more than r²SCAN's do, so it probably exaggerates differences between layers. The slab's free faces can set its gap. The melt's height is fixed by an assumed volume for each oxide, which the added thickness mostly repeats.", "zero_of_the_shifts": "The blank only adds HfO₂ to HfO₂, which should shift nothing, yet its vacuum step lies 0.26 ± 0.05 V from that of the stack with no layer, for an unknown cause. So the zero of these shifts is unsure by about that much, and those from the blank were mostly more negative than the measured ones.", "cells": 128, "threshold_shift_V": {"mean": -0.809, "standard_error": 0.084}, "added_thickness_angstrom": {"mean": 2.693, "standard_error": 0.03}, "slab_gap_r2SCAN_plus_HSE06_opening_eV": {"mean": 4.162, "standard_error": 0.073}, "energy_per_cation_from_crystalline_oxide_eV": {"mean": -0.323, "standard_error": 0.035}, "single_cells_shifts_V": [0.01, -0.99, -0.53, -0.55, -0.13, 0.04, -1.2, -1.04, -2.32, -1.31, 0.31, -1.2, -0.26, -0.5, 0.59, -0.9, -0.36, -0.86, 0.71, 0.31, -2.47, -3.25, 0.68, -0.72, 0.78, 0.09, -1.59, -1.14, -1.19, -2.91, 0.35, -0.36, -0.63, -0.72, -1.2, -2.05, -1.33, 0.27, -0.52, -1.88, 0.87, -0.76, -0.34, -1.85, -1.47, -0.52, 1.19, -0.64, -0.9, -1.12, -0.51, 0.73, -0.73, -0.24, -1.36, -0.07, -1.24, 0.29, -1.2, -0.98, 0.28, -0.97, -1.08, -1.09, -0.03, -1.2, 0.8, -1.53, -1.19, -1.39, -0.1, -1.21, -0.51, -0.83, -1.25, -1.37, -0.31, -3.08, -2.12, -1.34, -1.07, 0.62, -1.43, -2.85, 0.39, -1.99, -0.89, -0.05, -0.82, -0.6, -0.27, -0.87, -0.39, -0.32, 0.64, -0.87, -3.1, -0.43, -0.18, -3.03, -2.6, -1.42, -0.95, -1.38, 0.43, -0.88, -1.81, -0.94, -1.23, -1.33, -1.6, 0.4, -0.07, -1.15, -0.4, -1.98, -2.36, 0.59, 0.23, -2.29, -0.58, -0.56, 0.52, -1.74, -1.34, -1.22, 0.31, -0.43], "report": "Means over 128 cells, each ± its standard error. Learned potentials melted, quenched and relaxed them, and r²SCAN relaxed their middles further.\nThreshold shift from the blank: −0.81 ± 0.08 V. Single cells scatter by 0.94 V, with quartiles of −1.33, −0.87 and −0.17 V.\nThat is a dipole of −0.30 ± 0.03 D for each added cation, counted positive where the hafnia's side is positive.\nFrom the stack with no layer, the shift would be −0.54 ± 0.09 V. The check against measurements didn't settle which zero is better.\nFormal ionic charges on the same atoms, with no electronic screening, would give −3.14 ± 0.35 V from the blank.\nIn 4 of the cells, HSE06 at fixed atoms moves the shift by −0.04 ± 0.01 V. That isn't included.\nNo measured shift was compared for Ge.\nNo measured shift was compared for Tl.\nGe: effective coordination number 4.1, with Ge–O bonds of 1.77 Å. Of its oxygens, 29% also bind Si and 61% Hf. Its depths have a standard deviation of 2.1 Å.\nTl: effective coordination number 3.8, with Tl–O bonds of 2.67 Å. Of its oxygens, 41% also bind Si and 60% Hf. Its depths have a standard deviation of 1.7 Å.\nAgainst the stack with no layer, Si–O–Si bridges change by +0.3 ± 0.2 a cell, and oxygens on just one Si by −0.4 ± 0.4. Against the blank, whose HfO₂ itself opens about two bridges, they change by +2.3 ± 0.2 and −4.5 ± 0.3.\nThickness added to the stack with no layer: +2.69 ± 0.03 Å. The melt was held 2.55 Å taller, by an assumed 35.2 Å³ for each added cation with its oxygen, so this thickness mostly repeats an input.\nGap of the whole slab: 4.16 ± 0.07 eV, against 5.09 in the blank. It is r²SCAN's mean of 3.38 eV, plus the 0.78 eV that HSE06 adds in 4 of the cells.\nIn r²SCAN the highest filled state lies 75% on O, 21% on Tl, with 18% in the two unmelted outer layers. In r²SCAN the lowest empty state lies 44% on O, 28% on Tl, 17% on Hf, 8% on Ge, with 18% in the two unmelted outer layers. A state's shares are as our DFT code divides it among the atoms, and another division would give other shares.\nEnergy to take in a cation from GeO₂ (space group 136, relaxed in r²SCAN in VASP) and Tl₂O (space group 166, at its PBEsol structure): −0.32 ± 0.04 eV. It includes what the fast quench leaves in the glass.\nr²SCAN's root mean square force on the melted atoms was 0.23 eV/Å before it relaxed them. The largest force left in a cell has a median of 0.10 eV/Å, and is at most 1.35.", "run_times": ["melt and quench of 2 cells with the learned potential PET-MAD, 64 runs (162 atoms): 2,270 to 5,699 s each on 4 vCPUs (AMD EPYC, Intel Xeon).", "r²SCAN relaxation in our DFT code, 128 runs (162 atoms): 89 to 699 s each on 16 vCPUs (AMD EPYC, Intel Xeon).", "HSE06 single point in our DFT code, 4 runs (162 atoms): 408 to 1,136 s each on 16 vCPUs (AMD EPYC, Intel Xeon)."]}